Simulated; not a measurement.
{"material": "amorphous Zn₄₂Ga₃₀Sn₁₄W₁₄ oxide", "nominal_atomic_percent": {"Ga": 11.67, "O": 61.09, "Sn": 5.45, "W": 5.45, "Zn": 16.34}, "how_its_cells_were_made": "The learned potential PET-MAD-S 1.6 cooled 6 melts of about 102 atoms (starting temperature 2800 to 3400 K) at 62 to 74 K/ps, with its pressure corrected to DFT's, to 45% of their starting temperature, and then to 300 K in a few ps. VASP, in r²SCAN+rVV10 without spin, then relaxed each glass's atoms and volume at 0 K. Springs kept the hot anions from pairing. So fast a quench leaves more disorder than a real glass has, and the composition may really crystallise or unmix.", "cell": "Number 4 of 6. One cell's values scatter about the glass's.", "atoms_in_the_cell": {"Ga": 12, "O": 61, "Sn": 6, "W": 5, "Zn": 16}, "structure": {"method": "A learned potential's quench, last relaxed in r²SCAN+rVV10 by our DFT code.", "cubic_cell_side_angstrom": 10.879, "positions_angstrom": {"Ga": [[10.03, 7.98, 2.83], [9.23, 6.83, 8.66], [9.35, 1.46, 10.16], [7.19, 5.07, 3.41], [9.82, 5.5, 0.73], [4.75, 9.36, 3.02], [7.0, 2.24, 6.88], [4.93, 3.46, 1.98], [6.06, 9.02, 10.24], [9.36, 0.78, 5.51], [7.04, 7.95, 3.13], [3.63, 0.91, 2.41]], "O": [[5.29, 7.75, 3.79], [8.65, 4.81, 4.66], [9.3, 4.41, 2.12], [4.72, 0.18, 3.77], [8.37, 6.85, 7.05], [7.59, 1.05, 2.64], [9.89, 2.93, 9.19], [10.67, 1.98, 6.13], [2.63, 6.97, 1.24], [6.72, 3.59, 2.49], [5.32, 2.15, 6.07], [7.72, 2.54, 10.75], [0.46, 3.43, 3.69], [4.7, 2.35, 8.87], [3.14, 5.35, 4.55], [10.04, 7.29, 1.08], [9.64, 8.56, 9.03], [10.56, 0.35, 9.03], [0.28, 8.15, 5.96], [9.21, 10.14, 6.46], [0.7, 9.06, 3.28], [0.32, 5.11, 5.82], [10.37, 0.72, 3.94], [2.94, 8.2, 4.91], [1.71, 10.73, 5.5], [0.52, 4.85, 0.15], [7.1, 3.97, 7.64], [10.03, 1.66, 1.1], [5.07, 7.64, 6.75], [3.39, 9.92, 1.91], [4.53, 5.21, 1.77], [2.38, 9.47, 9.58], [4.31, 10.45, 7.19], [5.65, 5.33, 10.0], [2.6, 2.69, 5.77], [7.32, 6.39, 2.17], [4.08, 2.81, 3.45], [1.79, 1.07, 2.83], [9.37, 9.62, 2.05], [0.43, 10.02, 0.37], [7.55, 8.12, 10.8], [8.65, 7.85, 4.09], [2.05, 1.02, 8.15], [4.47, 1.95, 1.08], [6.69, 9.28, 8.4], [1.55, 3.86, 8.15], [8.64, 5.63, 10.1], [7.84, 1.77, 5.31], [6.42, 9.35, 2.19], [2.97, 4.3, 10.35], [4.09, 4.75, 6.89], [6.56, 9.84, 5.52], [10.87, 5.99, 8.61], [7.53, 1.15, 8.23], [6.03, 5.1, 4.9], [8.45, 10.72, 10.48], [2.52, 6.51, 9.31], [4.68, 7.93, 10.63], [2.01, 1.23, 10.84], [5.68, 10.72, 10.7], [0.1, 6.33, 3.37]], "Sn": [[9.43, 9.0, 0.08], [3.96, 6.04, 10.86], [4.39, 3.72, 5.16], [0.06, 0.12, 2.1], [8.37, 2.63, 1.79], [1.2, 1.73, 4.68]], "W": [[1.42, 9.05, 4.96], [1.44, 0.09, 9.59], [10.45, 4.87, 4.25], [1.36, 5.14, 9.44], [5.63, 9.32, 6.92]], "Zn": [[3.77, 1.51, 7.26], [0.29, 2.33, 7.9], [6.42, 0.87, 4.28], [9.08, 8.31, 5.95], [2.96, 8.77, 0.46], [2.15, 4.65, 6.42], [3.02, 6.05, 2.81], [5.13, 4.26, 8.45], [8.62, 10.28, 8.3], [3.47, 2.45, 10.36], [7.38, 5.39, 6.34], [7.08, 10.83, 1.19], [6.95, 6.29, 0.2], [6.19, 1.33, 9.65], [8.21, 3.87, 9.25], [4.43, 6.7, 5.22]]}}, "density": {"method": "The volume that VASP's r²SCAN+rVV10 gave after the learned potential's quench.", "known_error": "It was 4% from the measured density (root mean square) in 45 oxide glasses and dense films.", "g_per_cm3": 5.79}, "thermal_conductivity": {"method": "Calculated by the harmonic theory of Allen and Feldman, in r²SCAN+rVV10 without spin, by our plane-wave PAW DFT code. That relaxed the cell's atoms again at its volume, to 0.003 eV/Å, and found its force constants by perturbation theory, at 500 eV and Γ. They were interpolated to 4×4×4 wavevectors, with the long-ranged forces of the Born charges. A mode's diffusivity sums its couplings to the others by the heat flux, and we gave that sum's delta function a Gaussian's standard deviation of 1 meV, which is four spacings of the lower half of the modes. The modes have Bose–Einstein statistics, and the structure is frozen at every temperature. Anharmonicity, the long free paths of sound waves, any electrons' heat and a film's interfaces are left out.", "known_error": "It usually reads low, and it failed its check on films. For about 55 bulk oxide glasses at room temperature, it gave a median 0.8 of the measured value, and 0.65 to 1.1 for eight in ten. About a quarter of those were measured as diffusivities, which we multiplied by our own heat capacities. For 19 oxide and nitride films the median was 0.8 too, but that range was 0.5 to 1.6, and it predicted the changes between one laboratory's films no better than assuming none. In–Zn and In–Ga–Zn oxides read 0.45 to 0.75, and no oxide of Hf or Zr could be checked. Other temperatures are nearly unchecked, and the cold values can be much lower still, as Si₃N₄'s was at 100 K.", "at_300_k_w_per_m_k": 0.653, "along_x_y_and_z_at_300_k_w_per_m_k": [0.654, 0.652, 0.653], "by_temperature_w_per_m_k": {"100 K": 0.391, "150 K": 0.501, "200 K": 0.572, "250 K": 0.62, "300 K": 0.653, "400 K": 0.694, "500 K": 0.717, "600 K": 0.731}}, "dielectric_response": {"method": "Perturbation theory in r²SCAN+rVV10 by our DFT code, on a shifted 2×2×2 mesh, with the ions' part from the harmonic modes at Γ. One soft mode can dominate that part in a cell.", "known_error": "These weren't themselves checked against measurements. In 356 oxide cells both constants were a median 2% above those of a method in VASP, whose static constant erred by about 25% against measured oxides. That one was 1.6 to 1.8 times too high for five of nine films with much La or Zr, and only 0.4 to 0.6 of the four highest measured constants, those of Nb₂O₅, SrTa₂O₆, LaLuO₃ and a bismuth borate.", "electronic_dielectric_constant": 3.75, "static_dielectric_constant": 10.5, "mean_born_charges_e": {"Ga": 2.91, "O": -1.92, "Sn": 3.98, "W": 4.54, "Zn": 2.22}}, "run_times": ["r²SCAN+rVV10 relaxation, perturbation theory with a field and Allen–Feldman sums in our DFT code (100 atoms): 765 s on 16 vCPUs (AMD EPYC)."]}